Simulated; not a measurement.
{"formula": "CrRhTe4", "space_group": "P2/m", "property": "one free layer's structure and bands, and the energy to peel it off the crystal", "method": {"name": "r²SCAN+rVV10", "program": "dft", "known_error": "Layers with moments or a Hubbard U are all but untested against measurement, and in our tests of r²SCAN+rVV10 on others its exfoliation energies lay within the wide scatter of measurements for three crystals and 35% under the one measurement for a fourth, and of gapless layers only graphene has been compared, whose work function it put 0.3 eV too low."}, "notes": ["Energies are for each Å² that the layer has in the crystal.", "The layer's values leave out spin–orbit coupling.", "The free layer keeps the order of spins that it has within the crystal, though the crystal as a whole is antiferromagnetic, and no other was tried.", "r²SCAN can give a metal moments that the real one lacks, so the layer's may be false, and so may the bands that it has with them.", "The shortest contact between the crystal's layers is Te–Te.", "The layer was relaxed with about 14 Å of vacuum between its images, keeping its symmetry, and wasn't tested for distortions or unstable vibrations. Its cell is converged to about 0.3% by its stress, with any steps made between relaxations in fixed cells.", "The space group and the ground state are the bulk crystal's, as are the sizes of the errors in the later notes, though their warnings about the method hold for the layer too.", "The remaining notes are on the crystal's structure and ground state.", "r²SCAN+rVV10 can give a metal moments that are too large, or that the real one lacks, and can choose the wrong order."], "caution": "Some of these results are doubtful; see the notes after them.", "structure": {"free_layer": {"layer_group_in_its_standard_setting": "p2/m11", "cell": {"a": 3.721, "b": 6.207, "gamma": 90.0}, "columns": ["element", "x", "y", "height_Å", "moment_within_its_sphere_μB"], "atoms": [["Cr", 0.0, 0.0, 0.0, 2.91], ["Rh", 0.5, 0.5, 0.0, 0.09], ["Te", 0.5, 0.1643, -1.674, -0.09], ["Te", 0.0, 0.6572, -1.625, -0.05], ["Te", 0.0, 0.3428, 1.625, -0.05], ["Te", 0.5, 0.8357, 1.674, -0.09]], "relaxed_in": "r²SCAN+rVV10"}, "bulk_crystal": {"cell": {"a": 5.744, "b": 3.911, "c": 6.68, "beta": 90.39}, "sites": [["Cr", "1a", 0, 0, 0], ["Rh", "1f", 0, 0.5, 0.5], ["Te", "2m", 0.2512, 0, 0.6597], ["Te", "2n", 0.259, 0.5, 0.1706]], "relaxed_in": "r²SCAN+rVV10", "starting_structure": "a calculated one from the Alexandria database"}}, "values": {"exfoliation_energy_meV_per_Å2": 29.4, "exfoliation_energy_meV_per_atom": 128, "exfoliation_energy_without_relaxing_the_layer_meV_per_Å2": 42.4, "layer_band_gap_eV": 0.0, "layer_states_at_fermi_level_per_eV_per_atom": 0.4, "layer_work_function_eV": 5.26, "layer_magnetic_order": "ferromagnetic", "layer_net_moment_μB_per_formula_unit": 2.78, "layer_thickness_between_outermost_nuclei_Å": 3.35, "layer_strain_when_freed_percent": {"least": -7.1, "greatest": -4.9}, "layer_spacing_in_the_crystal_Å": 5.74, "shortest_contact_between_layers_Å": 3.58}, "ground_state": {"method": "r²SCAN+rVV10", "program": "dft", "energy_above_hull_meV_per_atom": 58, "magnetic_order": "antiferromagnetic"}, "notes_on_the_results": {"notes": ["The layer's energy falls unusually far as it relaxes. That may mean that its electrons have settled in another state than the crystal's, and then its values are false."]}, "run_times": {"this_property": ["r²SCAN+rVV10 single point, 11 runs (spin-polarised): from 12 s (6 atoms, 135 k-points, cell with vacuum) to 2.5 min (12 atoms, 756 k-points) on 16 vCPUs (AMD EPYC), summing to 17 min.", "r²SCAN+rVV10 relaxation in a fixed cell, 7 runs (6 atoms, 126 k-points, spin-polarised, cell with vacuum): from 19 s (5 steps) to 24 s (4 steps) on 16 vCPUs (AMD EPYC), summing to 2.4 min.", "r²SCAN+rVV10 single point with band energies (6 atoms, 135 k-points, bands at 168 k-points, spin-polarised, cell with vacuum): 23 s on 16 vCPUs (AMD EPYC).", "Together these used 5.4 vCPU-hours."]}}